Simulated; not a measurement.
{"formula": "SnH2I2", "space_group": "C2/m", "property": "band gap", "method": {"name": "HSE06, without phonons or spin–orbit coupling, but for the values that name the coupling", "program": "dft", "known_error": "In our tests on 31 oxides and halides of Zn, Cd, Ga, In, Ge, Sn or Sb, HSE06's gap was nearly always narrower than the measured one, by 0.55 eV on average."}, "notes": ["HSE06's band edges were sought on its k-mesh, at points where the ground state's bands lie at or near their edges, and where its own levels pointed to a narrower gap. So a place that symmetry doesn't fix is usually taken from those bands, and is only rough.", "The change that spin–orbit coupling makes to the gap is from HSE06 made self-consistent with it.", "Coordinates of k are in the reciprocal axes of the conventional cell."], "values": {"band_gap_eV": 2.15, "gap_type": "indirect", "valence_top_at": "near k = (0.2, 0, 0.12)", "conduction_bottom_at": "zone-boundary point k = (0, 1, 0)", "least_direct_gap_eV": 2.66, "least_direct_gap_at": "near k = (0.37, 0, 0.27)", "band_gap_with_spin_orbit_eV": 2.06, "least_direct_gap_with_spin_orbit_eV": 2.57}, "structure": {"cell": {"a": 7.65, "b": 11.916, "c": 7.613, "beta": 112.3}, "sites": [["Sn", "4g", 0, 0.1615, 0], ["H", "4i", 0.3262, 0, 0.3428], ["H", "4i", 0.3769, 0, 0.276], ["I", "8j", 0.2492, 0.1757, 0.7482]], "relaxed_in": "r²SCAN+rVV10", "starting_structure": "a calculated one from the Open Quantum Materials Database"}, "ground_state": {"method": "r²SCAN+rVV10", "program": "dft", "energy_above_hull_meV_per_atom": 65, "band_gap_eV": 1.74, "band_gap_with_spin_orbit_eV": 1.67, "magnetic_order": "none"}, "run_times": {"this_property": ["HSE06 single point with band energies, 2 runs (10 atoms): 14 s (30 k-points, bands at 7 k-points) and 18 s (18 k-points, bands at 3 k-points) on 16 vCPUs (Intel Xeon).", "HSE06+SOC single point with band energies (10 atoms, 18 k-points, bands at 3 k-points): 2.0 min on 16 vCPUs (Intel Xeon).", "Together these used 41 vCPU-minutes."]}}